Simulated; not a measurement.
{"formula": "PdRe2O8", "space_group": "P-3", "property": "relaxed structure and formation energy", "method": {"name": "r²SCAN+rVV10", "program": "our DFT code", "known_error": "On layered crystals in our tests, it missed measured formation enthalpies by 0.08 eV per atom and volumes by 1.9% on average. Its competing phases and elements may have used any of our builds. Put on one zero, their energies agreed within 0.13 meV per atom in nine of ten, but about one magnetic run in fifty ended in another state."}, "notes": ["The values with spin–orbit coupling rest on a further run, with no atom moved and the spins started along c. All the others leave it out. In our tests on six compounds, our DFT code and VASP differed by 0.01 eV per atom on average in the coupling's effect on the formation energy.", "The hull is built from a list of measured and predicted phases of these elements, in the same method. Most of those were relaxed by a learned potential and then loosely by DFT, which in a few left the potential's cell as it was.", "In our tests the cohesive energies of 22 transition metals missed by 0.4 eV per atom on average, and a compound carries its elements' errors in proportion.", "A label such as O1 counts that element's sites, in the structure's order.", "The formation energy is relative to fcc Pd (ferromagnetic in r²SCAN+rVV10, unlike the real metal; the moments lower that metal by about 10 meV per Pd atom), hcp Re and O₂ molecules.", "Our list of phases has no other structure of this formula, so none was compared.", "Without a U, the gap in r²SCAN+rVV10 of a compound with moments on an open d shell can be several times too narrow.", "r²SCAN+rVV10 can choose the wrong magnetic order, or give one to a crystal that really has none."], "caution": "Some of these results are doubtful; see the notes after them.", "values": {"formation_energy_eV_per_atom": -1.439, "energy_above_hull_meV_per_atom": 19, "cohesive_energy_eV_per_atom": 5.37, "band_gap_eV": 1.45, "gap_is_direct": false, "least_direct_gap_eV": 2.2, "density_g_per_cm3": 5.73, "volume_Å3_per_atom": 15.98, "magnetic_order": "ferromagnetic", "kind_of_order_is_decided_in_this_method": false, "net_moment_μB_per_formula_unit": 2.0, "formation_energy_with_spin_orbit_eV_per_atom": -1.427, "band_gap_with_spin_orbit_eV": 1.43, "dimensions_of_bonding": 2, "is_polar": false, "nearest_neighbours_Å": {"Re–O": 1.7, "Pd–O": 2.15}, "neighbours": {"Pd": "6 O at 2.15 Å [PdO₆ octahedron]", "Re": "4 O (1 at 1.70 and 3 at 1.74 Å) [ReO₄ tetrahedron]", "O1": "1 Re at 1.70 Å", "O2": "1 Re at 1.74 Å and 1 Pd at 2.15 Å (Re–O–Pd 135°)"}, "shortest_distances_of_other_pairs_Å": {"Pd–Re": 3.6}, "lowest_mixture_of_other_formulas": [{"formula": "Re2O7", "space_group": "P2_12_12_1", "share_of_atoms": 0.818, "formation_energy_eV_per_atom": -1.647, "structure_is_from": "the Materials Project"}, {"formula": "PdO", "space_group": "P4_2/mmc", "share_of_atoms": 0.182, "formation_energy_eV_per_atom": -0.611, "structure_is_from": "the Materials Project"}], "energy_above_that_mixture_meV_per_atom": 19}, "structure": {"cell": {"a": 5.338, "c": 7.121}, "sites": [["Pd", "1a", 0, 0, 0], ["Re", "2d", "1/3", "2/3", 0.2608], ["O", "2d", "1/3", "2/3", 0.4998], ["O", "6g", 0.0433, 0.344, 0.1791]], "relaxed_in": "r²SCAN+rVV10", "before_relaxation": {"source": "a guess, made by putting other elements into another crystal's structure, and relaxing or resizing it with learned potentials", "space_group": "P-3", "cell": {"a": 5.513, "c": 6.712}, "sites": [["Pd", "1a", 0, 0, 0], ["Re", "2d", "1/3", "2/3", 0.2599], ["O", "2d", "1/3", "2/3", 0.5133], ["O", "6g", 0.0575, 0.3489, 0.1743]]}}, "notes_on_the_results": {"notes": ["DFT reaches this structure both by itself and after a learned potential has taken the relaxation's first steps. No distortion of lower symmetry was looked for, except any that an order of spins or orbitals brings, so the crystal may be unstable against one.", "Through its 6 O, Pd shares corners with 6 Re. Through its 4 O, Re shares corners with 3 Pd.", "The strongest bonds, judged by their lengths, form layers, and the shortest contact between those is O–O at 3.03 Å.", "The magnetic order is undecided, since the lowest states are too close to rank with confidence.", "The gap depends on the order: in r²SCAN+rVV10 and on the same k-points, another state, with opposed spins and no net moment, has a gap that is 0.06 eV wider.", "The band gap runs from the top of the valence bands at L in the majority spin to the bottom of the conduction bands at a point near k = (0.11, 0.18, 0.09) in the other. The least direct gap within one spin lies at a point near k = (0.09, 0.18, 0.03). Here k is in the reciprocal axes of the conventional cell."]}, "run_times": {"relaxation_and_ground_state": ["The learned potential PET-MAD, first guess at the structure, which DFT may not use (11 atoms): 10 s on 4 vCPUs (AMD EPYC).", "Our DFT code, r²SCAN+rVV10 single point, 5 runs (11 atoms): from 4 s (36 k-points, light settings) to 13 s (4×4×4 k-mesh, spin-polarised) on 4 vCPUs, summing to 45 s.", "Our DFT code, r²SCAN+rVV10 single point, 4 runs (spin-polarised, light settings): from 5 s (22 atoms, 32 k-points) to 35 s (44 atoms, 16 k-points) on 16 vCPUs, summing to 53 s.", "Our DFT code, r²SCAN+rVV10 relaxation, 4 runs (spin-polarised): from 5 s (11 atoms, 36 k-points, 6 steps) to 18 s (11 atoms, 72 k-points, 8 steps) on 16 vCPUs, summing to 44 s.", "Our DFT code, r²SCAN+rVV10 single point with band energies, 3 runs (11 atoms, 294 k-points, spin-polarised): from 6 s (bands at 72 k-points) to 14 s (bands at 42 k-points) on 16 vCPUs, summing to 30 s.", "Our DFT code, r²SCAN+rVV10 single point with band energies (11 atoms, 36 k-points, bands at 20 k-points, spin-polarised): 15 s on 4 vCPUs (Intel Xeon).", "Our DFT code, r²SCAN+rVV10+SOC single point with band energies (11 atoms, 36 k-points, bands at 20 k-points): 12 s on 16 vCPUs (Intel Xeon).", "Together these used 42 vCPU-minutes."]}}